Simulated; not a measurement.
{"formula": "MnInIBr2", "space_group": "P2_1/m", "property": "Bader charges", "method": {"name": "r²SCAN+U+rVV10 (U = 1.7 eV on Mn), with Bader's analysis of the density", "program": "our DFT code", "known_error": "In our tests on over 100 crystals, our DFT code's and VASP's mean charges of an element differed by 0.01 e in the median, and by about 0.3 e at most, in perchlorates, where our DFT code's match a calculation with all the electrons."}, "notes": ["A Bader charge is not an oxidation state: in a salt it's usually smaller, and in an alloy it also counts how the atoms share the space.", "Our own script averages the atoms' charges, and gives any maximum of the density on a bond between two like atoms of a non-metal or metalloid to those atoms.", "The values leave out spin–orbit coupling.", "The remaining notes are on the crystal's structure and ground state.", "In our tests on five chlorides and bromides, the gap in r²SCAN with a U was up to 1.5 eV too narrow.", "r²SCAN+U+rVV10 can choose the wrong magnetic order, or give one to a crystal that really has none."], "caution": "The crystal's structure or ground state is in some doubt; see the notes after the results.", "values": {"mean_charges_e": {"Mn": 1.27, "In": 0.64, "I": -0.57, "Br": -0.67}, "mean_basin_volumes_Å3": {"Mn": 14.8, "In": 32.2, "I": 46.9, "Br": 38.2}}, "structure": {"cell": {"a": 6.67, "b": 4.101, "c": 12.93, "beta": 101.16}, "sites": [["Mn", "2e", 0.0068, 0.25, 0.1894], ["In", "2e", 0.3938, 0.25, 0.5948], ["I", "2e", 0.4186, 0.25, 0.2121], ["Br", "2e", 0.152, 0.25, 0.9076], ["Br", "2e", -0.044, 0.25, 0.3776]], "relaxed_in": "r²SCAN+U+rVV10 (U = 1.7 eV on Mn)", "starting_structure": "a calculated one from the Alexandria database"}, "ground_state": {"method": "r²SCAN+U+rVV10", "program": "our DFT code", "energy_above_hull_meV_per_atom": 107, "magnetic_order": "antiferromagnetic"}, "notes_on_the_results": {"notes": ["The remaining notes are on the crystal's structure and ground state.", "The crystal's relaxation moved far from the starting structure."]}, "run_times": {"this_property": ["Our DFT code, r²SCAN+U+rVV10 single point with Bader charges (20 atoms, 72 k-points, spin-polarised): 1.8 min on 16 vCPUs (Intel Xeon)."]}}